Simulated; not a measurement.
{"material": "amorphous Ba₀.₉Hf₀.₁O₁.₁ on Ge", "family": "amorphous insulators on silicon, germanium and other cubic channels", "design": {"channel": "Ge", "host": "Ba", "guest": "Hf", "share": 0.1, "nitrogen": 0}, "what": "one cell of amorphous Ba₀.₉Hf₀.₁O₁.₁", "formula": "Ba39Hf4O47", "method": "Quenched from the melt with the learned potential PET-MAD, which also gave the vibrations, and relaxed with its cell in r²SCAN (our DFT code). The gap with vibrations is from one snapshot, so its difference from the gap at rest is noisy. A gap is at Γ. It passes over one filled level for every 20 anions, and up to as many empty ones that are spread over fewer than ten atoms. Our DFT code is version 0.2.0, and VASP is version 6.6.1, in our patched build r10. PET-MAD gives forces in two ways, as the gradient of its energy and by a quicker direct prediction, which needn't agree with it. This cell was quenched with the gradient, and the glasses in the method's own check against measurements with the direct forces. The optical permittivity is from r²SCAN in VASP.", "check_against_measurements": {"summary": "This method failed its check, against internal photoemission from one group on 12 channels and photoemission from seven groups on silicon. Between channels, a change in the insulator's conduction edge over the channel's valence edge was 0.68 eV off (root mean square), where 0.5 was allowed and predicting no change gives 0.70. A change of insulator was 0.69 eV off for electrons, against 0.64, and 0.87 for holes, against 0.92. Without silica, both were about twice as far off as predicting no change. Against internal photoemission, the conduction edges of insulators other than silica lay 0.5 eV too low on silicon, on average, and 0.5 eV too high on germanium. Barriers for holes were 0.7 eV too high on average, and Al₂O₃'s and HfO₂'s on silicon 0.9 to 2.3 eV too high. Nine of the alloy channels weren't compared, SiGe among them. The channel's gap, which the barrier for electrons subtracts, is unchecked, as are the density, the permittivity and the bonds.", "properties": {}}, "caveats": ["By our own rule, a cell is partly crystallised if its cations' strongest Bragg peak is over half a perfect crystal's. Glassy ones have 0.15 to 0.4 of it, and some lie between.", "The hybrid's gaps of these glasses can miss those of real films by about 2 eV either way. Silica's is 9.9 eV against a measured 8.9 (Afanas'ev and Stesmans, 2000)."], "quench_ps": 14.1, "partly_crystallised": false, "density_g_cm3": 5.566, "optical_permittivity_zz": 3.634, "gap_ev": {"r2scan": 2.636, "hse06": 3.52, "dielectric_dependent_pbe0": 4.443, "dielectric_dependent_pbe0_with_vibrations": 4.158}, "cations": {"Ba": {"anions_around": 4.974, "median_bond_angstrom": 2.663}, "Hf": {"anions_around": 4.5, "median_bond_angstrom": 1.961}}, "largest_force_left_ev_angstrom": 0.043, "structure_from_learned_potential": {"lattice_angstrom": [[12.701, 0.0, 0.0], [0.0, 12.701, 0.0], [0.0, 0.0, 12.701]], "sites_fractional": [["Ba", 0.0611, 0.234, 0.5204], ["Ba", 0.3527, 0.4981, 0.0909], ["O", 0.2277, 0.6245, 0.9877], ["O", 0.7757, 0.8795, 0.8564], ["Ba", 0.3651, 0.1736, 0.0599], ["Hf", 0.1148, 0.5003, 0.3321], ["Ba", 0.4316, 0.8532, 0.101], ["O", 0.6475, 0.8272, 0.162], ["Ba", 0.6185, 0.0049, 0.8219], ["Ba", 0.3449, 0.0148, 0.3376], ["O", 0.1986, 0.082, 0.4893], ["O", 0.7412, 0.6048, 0.259], ["Ba", 0.1047, 0.294, 0.1337], ["Ba", 0.8888, 0.5024, 0.0704], ["O", 0.2392, 0.5604, 0.2645], ["O", 0.8634, 0.5886, 0.6233], ["O", 0.4272, 0.363, 0.6338], ["Ba", 0.8663, 0.1913, 0.2912], ["O", 0.7342, 0.6282, 0.0179], ["O", 0.2333, 0.8581, 0.2427], ["Ba", 0.623, 0.4303, 0.2633], ["O", 0.939, 0.094, 0.4475], ["O", 0.4142, 0.0579, 0.7559], ["O", 0.2011, 0.6015, 0.7295], ["O", 0.7363, 0.7996, 0.4147], ["O", 0.9749, 0.3452, 0.9466], ["O", 0.2625, 0.873, 0.742], ["O", 0.4386, 0.4972, 0.8737], ["Ba", 0.8424, 0.2073, 0.9999], ["O", 0.9906, 0.0705, 0.7144], ["Ba", 0.5882, 0.2765, 0.5178], ["Ba", 0.6022, 0.1815, 0.1882], ["Ba", 0.7612, 0.8165, 0.6058], ["Ba", 0.1294, 0.4841, 0.8858], ["O", 0.8042, 0.0975, 0.8315], ["Ba", 0.3288, 0.2923, 0.3243], ["O", 0.4699, 0.029, 0.1781], ["O", 0.988, 0.144, 0.1209], ["O", 0.7069, 0.4785, 0.8065], ["Ba", 0.2587, 0.7416, 0.397], ["O", 0.9549, 0.8431, 0.7234], ["Ba", 0.6133, 0.4621, 0.9708], ["Ba", 0.1148, 0.9489, 0.6162], ["O", 0.7358, 0.3507, 0.0992], ["O", 0.5273, 0.6073, 0.1422], ["O", 0.6555, 0.9853, 0.6233], ["Ba", 0.1018, 0.7767, 0.8691], ["Ba", 0.4722, 0.8886, 0.6119], ["O", 0.6238, 0.4792, 0.4754], ["O", 0.5789, 0.7207, 0.6198], ["O", 0.1866, 0.3056, 0.7054], ["O", 0.4373, 0.8397, 0.4234], ["O", 0.8674, 0.318, 0.5812], ["Ba", 0.353, 0.6787, 0.8455], ["O", 0.4594, 0.8963, 0.9076], ["Ba", 0.0922, 0.1921, 0.846], ["Hf", 0.3259, 0.9615, 0.8549], ["O", 0.2492, 0.8692, 0.9738], ["Ba", 0.253, 0.4641, 0.6036], ["Ba", 0.6427, 0.9474, 0.3268], ["Ba", 0.5684, 0.5243, 0.6738], ["Ba", 0.8316, 0.9184, 0.0828], ["O", 0.9717, 0.612, 0.9085], ["O", 0.2397, 0.1551, 0.1995], ["Ba", 0.9026, 0.7235, 0.3343], ["O", 0.4427, 0.177, 0.4312], ["O", 0.7576, 0.0575, 0.2017], ["Hf", 0.9026, 0.9688, 0.8143], ["Ba", 0.8787, 0.421, 0.7526], ["O", 0.9918, 0.9543, 0.9369], ["Ba", 0.1337, 0.9994, 0.0807], ["O", 0.2473, 0.3404, 0.995], ["Ba", 0.8217, 0.4722, 0.4704], ["O", 0.4538, 0.3343, 0.1765], ["O", 0.0765, 0.8151, 0.462], ["O", 0.9982, 0.5481, 0.2434], ["O", 0.2463, 0.0868, 0.9172], ["Ba", 0.136, 0.7167, 0.1386], ["Ba", 0.5784, 0.6793, 0.4202], ["Ba", 0.8207, 0.1229, 0.6075], ["Ba", 0.8045, 0.68, 0.8349], ["O", 0.1216, 0.3468, 0.3496], ["Ba", 0.3681, 0.3224, 0.8246], ["Hf", 0.6639, 0.6755, 0.1458], ["O", 0.1156, 0.5598, 0.4717], ["O", 0.6884, 0.2615, 0.3506], ["Ba", 0.0565, 0.9716, 0.3418], ["Ba", 0.3391, 0.1661, 0.6069], ["O", 0.9731, 0.8392, 0.1947], ["Ba", 0.0382, 0.6758, 0.6167]]}, "structure_after_r2scan": {"lattice_angstrom": [[12.542, -0.314, 0.088], [-0.314, 12.679, -0.027], [0.088, -0.027, 12.807]], "sites_fractional": [["Ba", 0.0852, 0.2311, 0.5395], ["Ba", 0.3425, 0.4966, 0.1037], ["O", 0.2521, 0.634, 0.9911], ["O", 0.7744, 0.8726, 0.824], ["Ba", 0.3664, 0.1849, 0.0634], ["Hf", 0.1043, 0.4901, 0.3452], ["Ba", 0.4199, 0.8448, 0.0759], ["O", 0.6563, 0.8358, 0.1687], ["Ba", 0.624, 0.0102, 0.825], ["Ba", 0.3527, 0.9978, 0.3147], ["O", 0.2196, 0.1033, 0.4799], ["O", 0.7275, 0.6138, 0.2598], ["Ba", 0.1057, 0.2844, 0.1368], ["Ba", 0.8774, 0.5033, 0.0929], ["O", 0.2021, 0.552, 0.2409], ["O", 0.874, 0.5761, 0.6196], ["O", 0.3974, 0.3135, 0.6036], ["Ba", 0.8786, 0.1993, 0.3063], ["O", 0.7354, 0.6337, 0.0233], ["O", 0.2521, 0.8432, 0.2099], ["Ba", 0.6074, 0.4336, 0.2542], ["O", 0.9544, 0.0967, 0.4591], ["O", 0.4396, 0.1108, 0.8024], ["O", 0.1995, 0.629, 0.7343], ["O", 0.737, 0.7983, 0.433], ["O", 0.9726, 0.3529, 0.9796], ["O", 0.2822, 0.947, 0.7061], ["O", 0.4384, 0.4872, 0.8226], ["Ba", 0.8272, 0.2172, 0.0124], ["O", 0.9924, 0.0711, 0.7106], ["Ba", 0.601, 0.2802, 0.5051], ["Ba", 0.5941, 0.1744, 0.2136], ["Ba", 0.7539, 0.7975, 0.6254], ["Ba", 0.1295, 0.4854, 0.8975], ["O", 0.8246, 0.0935, 0.8516], ["Ba", 0.3185, 0.2664, 0.3506], ["O", 0.4585, 0.0276, 0.1485], ["O", 0.975, 0.1321, 0.1211], ["O", 0.7224, 0.497, 0.8171], ["Ba", 0.2577, 0.736, 0.376], ["O", 0.9715, 0.8391, 0.72], ["Ba", 0.6013, 0.4729, 0.9627], ["Ba", 0.1094, 0.9559, 0.5999], ["O", 0.7101, 0.3624, 0.0864], ["O", 0.5186, 0.6162, 0.1321], ["O", 0.6417, 0.9781, 0.6253], ["Ba", 0.1147, 0.7759, 0.8605], ["Ba", 0.4678, 0.8595, 0.6213], ["O", 0.6079, 0.4799, 0.4653], ["O", 0.5658, 0.6945, 0.6227], ["O", 0.1456, 0.3365, 0.726], ["O", 0.4354, 0.8326, 0.424], ["O", 0.7965, 0.3095, 0.5933], ["Ba", 0.3718, 0.6754, 0.8396], ["O", 0.4569, 0.8888, 0.8592], ["Ba", 0.0723, 0.1943, 0.8583], ["Hf", 0.3336, 0.9886, 0.8447], ["O", 0.2575, 0.8861, 0.9514], ["Ba", 0.2683, 0.4703, 0.627], ["Ba", 0.6384, 0.9397, 0.3486], ["Ba", 0.5824, 0.5061, 0.6726], ["Ba", 0.8403, 0.9459, 0.0988], ["O", 0.9932, 0.6276, 0.9615], ["O", 0.2314, 0.1386, 0.2064], ["Ba", 0.8993, 0.7382, 0.3377], ["O", 0.4849, 0.1467, 0.3926], ["O", 0.7528, 0.0659, 0.235], ["Hf", 0.9103, 0.962, 0.812], ["Ba", 0.8759, 0.4147, 0.7373], ["O", 0.9921, 0.9357, 0.9347], ["Ba", 0.1388, 0.9917, 0.0719], ["O", 0.2439, 0.3457, 0.9958], ["Ba", 0.8111, 0.469, 0.4538], ["O", 0.4317, 0.3325, 0.1978], ["O", 0.0854, 0.8166, 0.4448], ["O", 0.9651, 0.5364, 0.3041], ["O", 0.2399, 0.1033, 0.9123], ["Ba", 0.1204, 0.7057, 0.1248], ["Ba", 0.5745, 0.6713, 0.4203], ["Ba", 0.8165, 0.112, 0.6096], ["Ba", 0.8318, 0.6778, 0.8556], ["O", 0.1054, 0.3356, 0.3518], ["Ba", 0.3484, 0.2958, 0.8119], ["Hf", 0.66, 0.6851, 0.1454], ["O", 0.157, 0.5496, 0.4762], ["O", 0.7165, 0.2991, 0.3452], ["Ba", 0.068, 0.9923, 0.3313], ["Ba", 0.3889, 0.1184, 0.5885], ["O", 0.9781, 0.8583, 0.1996], ["Ba", 0.0482, 0.674, 0.6005]]}, "run_times": ["r²SCAN and HSE06 on the channel's crystal in our DFT code (8 atoms): 44 s on 16 vCPUs (Intel Xeon).", "melt and quench of the insulator on the channel with PET-MAD, 10 runs (213 atoms): 721 to 1,170 s each on 16 vCPUs (AMD EPYC).", "r²SCAN relaxation of the stack in our DFT code, 10 runs (213 atoms): 396 to 1,204 s each on 16 vCPUs (AMD EPYC, Intel Xeon).", "melt, quench and vibrations of the glass with PET-MAD, on its energy's gradient, 6 runs (90 atoms): 2,021 to 2,104 s each on 4 vCPUs (AMD EPYC).", "r²SCAN relaxation of the glass in our DFT code, 6 runs (90 atoms): 388 to 1,434 s each on 16 vCPUs (Intel Xeon).", "levels of the glass in our DFT code, once with HSE06 and twice with dielectric-dependent PBE0, 6 runs (90 atoms): 337 to 1,194 s each on 16 vCPUs (AMD EPYC, Intel Xeon)."]}